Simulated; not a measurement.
{"formula": "Na2Cr2SiS6", "space_group": "C2/m", "property": "effective masses", "method": {"name": "r²SCAN without spin–orbit coupling or phonons, as the bare bands' conductivity masses, averaged over each edge's carriers at 300 K", "program": "The DFT code and BoltzTraP2 26.3.1", "known_error": "We have no test on magnets, whose masses depend strongly on the functional."}, "notes": ["A carrier's mass is the harmonic mean over directions.", "The distance to the next band is the least at one k-point, among the states within 0.1 eV of the edge.", "The moments are held in their order, which a real crystal may have lost at 300 K. Another order, even of nearly the same energy, can halve or double a heavy mass.", "The remaining notes are on the crystal's structure and ground state.", "r²SCAN can choose the wrong magnetic order, or give one to a crystal that really has none."], "caution": "The crystal's structure or ground state is in some doubt; see the notes after the results.", "structure": {"cell": {"a": 6.035, "b": 10.353, "c": 6.952, "beta": 106.87}, "sites": [["Na", "4g", 0, 0.1708, 0], ["Cr", "4h", 0, 0.3343, 0.5], ["Si", "2c", 0, 0, 0.5], ["S", "4i", 0.2504, 0, 0.305], ["S", "8j", 0.2263, 0.1614, 0.6932]], "relaxed_in": "r²SCAN", "starting_structure": "a calculated one from the Alexandria database"}, "values": {"electron_mass_mₑ": 2.1, "electron_masses_by_direction_mₑ": {"along a": 1.0, "along b": 2.9, "normal to the ab plane": 15}, "electron_density_of_states_mass_mₑ": 4.1, "effective_density_of_conduction_states_at_300_K_per_cm3": 2.1e+20, "distance_to_the_next_conduction_band_of_its_spin_eV": 0.02, "hole_mass_mₑ": 2.1, "hole_masses_by_direction_mₑ": {"along b": 1.2, "along a": 1.8, "normal to the ab plane": 49}, "hole_density_of_states_mass_mₑ": 4.8, "effective_density_of_valence_states_at_300_K_per_cm3": 2.6e+20, "distance_to_the_next_valence_band_of_its_spin_eV": 0.0}, "ground_state": {"method": "r²SCAN", "program": "dft", "energy_above_hull_meV_per_atom": 17, "magnetic_order": "antiferromagnetic"}, "notes_on_the_results": {"notes": ["The magnetic cell is twice as large as the crystal's primitive cell. That folds the bands, so the next band can be the same one, brought from another wavevector.", "The remaining notes are on the crystal's structure and ground state.", "Without a U, the gap in r²SCAN of a compound with moments on an open d shell can be several times too narrow."]}, "run_times": {"this_property": ["r²SCAN single point with band energies, 7 runs (22 atoms, 90 k-points, spin-polarised): from 17 s (bands at 2 k-points) to 88 s (bands at 320 k-points) on 16 vCPUs, summing to 6.5 min.", "BoltzTraP2, band interpolation and Boltzmann transport (22 atoms, 22 bands, 799 irreducible k-points): 27 s on 4 vCPUs (Intel Xeon).", "Together these used 1.8 vCPU-hours."]}}